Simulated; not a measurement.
{"material": "amorphous SiO₂/largely crystalline HfO₂ with an oxide layer of 50% V and 50% Y", "family": "dipole layers between amorphous silica and largely crystalline hafnia", "design": {"dopant": "V", "codopant": "Y", "share": 50}, "added_cations_1e14_per_cm2": {"V": 3.63, "Y": 3.63}, "method": "Learned potentials made this structure. NEP89 quenched the two films, and PET-MAD relaxed them, and then, with every mass set to 25 u, melted the middle of the stack at 5000 K, held it at 3200 K for 4.5 ps, cooled it to 1400 K in 9 ps and then to 100 K, and relaxed it. r²SCAN at 500 eV (PAW, Γ point, dipole correction) then relaxed it for up to 12 steps, towards 0.12 eV/Å. Atoms tagged 0 stayed where the potentials put them, and those tagged 2 moved as one body. The undoped stacks' and crystalline oxides' values were calculated beforehand in the DFT code, with the same PAW files. A threshold shift is the vacuum step of a blank, which is the same stack with a layer of HfO₂, less this stack's.", "check_against_measurements": "This method missed its check: for six elements, differences between mean shifts were 0.32 V off, where 0.25 was allowed and predicting no change gives 0.44. That supports a large change's direction, and not its size. The other quantities are unchecked. No measured shift was compared for V. Measured with Y alone, in other stacks: −0.14 V for 0.1 nm of its oxide, and −0.22 V for 0.7 nm (Zheng et al., IEEE Transactions on Electron Devices, 2022).", "limits": "There is no silicon channel, gate metal or fixed charge, and the layer was put at the interface by hand. The potentials have no explicit long-range electrostatics. PET-MAD's energies favour large dipoles more than r²SCAN's do, so it probably exaggerates differences between layers. The slab's free faces can set its gap. The melt's height is fixed by an assumed volume for each oxide, which the added thickness mostly repeats.", "note": "This is one small glass. Its step scatters from glass to glass by 0.6 to 1.2 V, depending on the layer, so only the mean of many is a prediction. A state's shares are as the DFT code divides it among the atoms, and another division would give other shares.", "zero_of_the_shifts": "The blank only adds HfO₂ to HfO₂, which should shift nothing, yet its vacuum step lies 0.26 ± 0.05 V from that of the stack with no layer, for an unknown cause. So the zero of these shifts is unsure by about that much, and those from the blank were mostly more negative than the measured ones. This layer's mean shift is negative from the blank and positive from the stack with no layer, so the calculation doesn't show which way it moves a threshold.", "threshold_shift_of_all_cells_V": {"mean": -0.261, "standard_error": 0.068, "cells": 127, "mean_from_the_stack_with_no_layer": 0.007}, "r2SCAN": {"vacuum_step_hafnia_less_silica_eV": -3.528, "slab_gap_eV": 0.362, "highest_filled_state_shares": {"Si": 0.03, "O": 0.95, "Hf": 0.0, "V": 0.0, "Y": 0.02}, "lowest_empty_state_shares": {"Si": 0.0, "O": 0.23, "Hf": 0.03, "V": 0.74, "Y": 0.0}, "threshold_shift_V": 2.677, "largest_force_left_eV_per_angstrom": 0.089, "dopants": {"V": {"effective_coordination_number": 4.28, "oxygen_bond_angstrom": 1.747, "share_of_its_oxygens_on_Si": 0.06, "share_of_its_oxygens_on_Hf": 0.67}, "Y": {"effective_coordination_number": 4.67, "oxygen_bond_angstrom": 2.228, "share_of_its_oxygens_on_Si": 0.35, "share_of_its_oxygens_on_Hf": 0.45}}, "Si_O_Si_bridges": 44, "oxygens_on_one_Si": 8, "O_O_bonds": 0}, "structure_from_the_learned_potentials": {"cell_angstrom": [10.5, 10.5, 30.0], "elements": "Si O Si O O O O O O Si O O O O Si Si O Si O Si O O O O Si O Si Si O O Si O O Si Si Si O O O Si O Si O O O Si Si Si Si O O O O O O O O O O O Si Si O O Si O O Si O O O O O O O Hf Hf O O Hf O O O Hf O O Hf O Hf O O Hf O Hf O O Hf Hf O O Hf O O Hf O O O O Hf Hf Hf O O O O O Hf O Hf O O O O O O O O Hf Hf O O O Hf Hf Hf O O O O O O Hf Hf O O V O Y O O O O O O O O O O O O V O V O Y Y Y V", "tags": "000101000011010100011110011110011111011001010010000110010001110111100011112121111121212121212111112212112121222211122122222112111221221212221222111111111111111111111111", "positions_angstrom": [[9.522, 5.212, 6.574], [1.116, 10.161, 7.784], [8.882, 2.516, 6.567], [2.425, 9.667, 11.707], [2.77, 6.05, 5.741], [9.225, 7.784, 12.964], [8.828, 3.955, 5.79], [6.67, 3.954, 9.14], [2.35, 8.626, 5.859], [1.227, 9.735, 6.194], [2.081, 7.239, 12.328], [9.702, 5.304, 12.566], [7.623, 1.512, 6.3], [4.006, 8.047, 10.34], [9.323, 7.994, 6.513], [3.425, 4.399, 9.301], [2.025, 3.406, 5.479], [4.542, 7.228, 9.024], [2.175, 1.933, 7.529], [3.212, 0.425, 11.064], [8.539, 1.193, 10.704], [0.8, 1.783, 9.722], [2.616, 1.829, 11.623], [5.944, 7.46, 8.205], [6.15, 8.318, 6.825], [4.78, 0.338, 11.307], [8.929, 6.599, 11.89], [10.299, 8.023, 9.58], [2.959, 0.347, 9.462], [8.635, 5.38, 7.941], [1.447, 2.0, 6.072], [7.011, 9.595, 10.633], [6.294, 2.445, 11.08], [1.689, 10.156, 15.752], [9.477, 3.875, 11.875], [1.504, 2.739, 10.869], [1.71, 0.561, 5.351], [4.263, 3.054, 9.573], [7.355, 6.341, 11.935], [3.375, 7.465, 6.309], [9.518, 6.581, 5.731], [7.56, 1.822, 11.855], [7.717, 8.217, 6.406], [4.37, 5.685, 9.558], [3.365, 7.484, 7.935], [2.111, 4.739, 6.455], [2.51, 8.137, 11.085], [8.258, 4.146, 8.916], [6.875, 0.624, 7.466], [3.033, 4.495, 7.75], [9.944, 7.774, 8.019], [6.31, 9.159, 19.05], [0.377, 3.101, 11.935], [5.924, 9.937, 6.918], [8.842, 2.826, 8.165], [9.679, 9.444, 10.068], [4.935, 7.755, 5.854], [0.576, 4.932, 6.953], [10.242, 9.147, 5.825], [1.379, 8.005, 9.889], [8.318, 10.282, 9.93], [5.807, 2.683, 9.573], [5.98, 1.523, 8.458], [9.548, 6.875, 10.422], [6.044, 10.04, 11.911], [8.987, 4.149, 10.352], [2.872, 9.131, 15.287], [1.67, 0.915, 8.682], [10.326, 1.927, 6.195], [8.086, 10.448, 8.311], [2.106, 4.121, 10.224], [5.594, 8.871, 12.857], [8.332, 8.883, 20.532], [7.495, 6.451, 15.781], [1.436, 4.671, 24.644], [1.693, 10.426, 19.089], [8.441, 6.116, 23.114], [8.74, 1.898, 18.803], [1.576, 8.975, 20.583], [10.184, 8.033, 20.508], [6.751, 3.804, 18.849], [0.023, 4.129, 19.803], [6.684, 2.28, 22.638], [10.022, 2.238, 20.381], [1.429, 2.227, 24.581], [5.088, 3.578, 20.719], [3.184, 3.523, 24.22], [1.493, 6.389, 20.887], [6.686, 3.53, 24.225], [10.174, 6.746, 18.864], [4.939, 9.922, 24.641], [3.352, 2.444, 20.551], [10.183, 7.523, 22.623], [3.159, 7.718, 20.48], [8.359, 0.978, 21.001], [1.454, 1.403, 20.905], [8.187, 10.367, 18.994], [1.445, 5.297, 18.958], [6.689, 10.25, 22.827], [8.442, 9.928, 24.639], [6.764, 2.403, 20.495], [3.189, 4.994, 22.829], [10.179, 9.978, 19.399], [6.686, 7.745, 20.544], [10.185, 10.249, 22.817], [3.05, 4.148, 19.469], [3.184, 2.273, 22.633], [7.889, 9.165, 14.857], [4.939, 0.864, 23.119], [10.189, 8.777, 24.207], [1.436, 0.861, 23.106], [10.178, 2.277, 22.627], [10.012, 2.521, 16.189], [2.886, 6.744, 18.683], [8.55, 6.449, 21.01], [8.437, 2.235, 24.59], [4.939, 6.112, 23.117], [4.923, 5.798, 17.296], [3.19, 8.775, 24.211], [6.699, 7.528, 22.632], [3.192, 7.521, 22.628], [3.191, 10.246, 22.82], [4.933, 4.674, 24.649], [5.701, 8.772, 16.371], [3.644, 9.176, 18.893], [1.438, 7.48, 24.576], [4.926, 1.069, 21.073], [9.232, 6.784, 16.876], [8.527, 5.034, 19.52], [8.448, 7.484, 24.589], [6.688, 5.001, 22.835], [4.905, 9.013, 20.994], [8.437, 0.868, 23.112], [1.438, 6.108, 23.11], [5.107, 5.055, 19.244], [4.932, 2.23, 24.594], [8.382, 3.575, 20.891], [4.944, 7.481, 24.587], [8.438, 4.678, 24.645], [10.188, 4.995, 22.825], [4.849, 6.386, 20.825], [6.694, 8.778, 24.217], [10.184, 3.524, 24.216], [1.44, 9.922, 24.631], [5.177, 6.097, 14.618], [5.997, 5.496, 15.91], [0.459, 9.936, 14.792], [3.737, 8.02, 16.879], [1.457, 4.148, 17.219], [6.276, 0.962, 19.134], [3.51, 1.051, 19.126], [1.532, 9.619, 17.32], [7.544, 0.517, 16.918], [0.848, 1.8, 18.492], [6.958, 0.633, 12.76], [1.987, 1.315, 16.026], [8.378, 2.956, 12.665], [8.428, 8.626, 17.529], [6.822, 6.289, 19.179], [0.204, 6.931, 15.736], [7.289, 9.397, 16.336], [8.89, 4.869, 17.522], [4.971, 10.242, 19.68], [6.356, 3.859, 15.815], [0.708, 8.006, 13.84], [7.948, 2.808, 16.947], [6.861, 7.463, 13.652], [0.999, 2.501, 16.894]]}, "structure_after_r2SCAN": {"cell_angstrom": [10.5, 10.5, 30.0], "elements": "Si O Si O O O O O O Si O O O O Si Si O Si O Si O O O O Si O Si Si O O Si O O Si Si Si O O O Si O Si O O O Si Si Si Si O O O O O O O O O O O Si Si O O Si O O Si O O O O O O O Hf Hf O O Hf O O O Hf O O Hf O Hf O O Hf O Hf O O Hf Hf O O Hf O O Hf O O O O Hf Hf Hf O O O O O Hf O Hf O O O O O O O O Hf Hf O O O Hf Hf Hf O O O O O O Hf Hf O O V O Y O O O O O O O O O O O O V O V O Y Y Y V", "tags": "000101000011010100011110011110011111011001010010000110010001110111100011112121111121212121212111112212112121222211122122222112111221221212221222111111111111111111111111", "positions_angstrom": [[9.522, 5.212, 6.574], [1.116, 10.161, 7.784], [8.882, 2.516, 6.567], [2.404, 9.643, 11.753], [2.77, 6.05, 5.741], [9.485, 7.766, 12.988], [8.828, 3.955, 5.79], [6.67, 3.954, 9.14], [2.35, 8.626, 5.859], [1.227, 9.735, 6.194], [2.186, 7.191, 12.264], [9.74, 5.247, 12.602], [7.623, 1.512, 6.3], [4.049, 8.1, 10.324], [9.323, 7.994, 6.513], [3.412, 4.403, 9.299], [2.025, 3.406, 5.479], [4.542, 7.228, 9.024], [2.175, 1.933, 7.529], [3.199, 0.41, 11.104], [8.554, 1.172, 10.698], [0.799, 1.774, 9.73], [2.613, 1.822, 11.647], [5.944, 7.46, 8.205], [6.15, 8.318, 6.825], [4.748, 0.272, 11.428], [9.114, 6.596, 11.902], [10.349, 8.027, 9.559], [2.946, 0.346, 9.504], [8.635, 5.38, 7.941], [1.447, 2.0, 6.072], [6.996, 9.607, 10.629], [6.28, 2.395, 11.062], [2.335, 10.107, 15.822], [9.482, 3.846, 11.863], [1.507, 2.727, 10.87], [1.71, 0.561, 5.351], [4.261, 3.065, 9.569], [7.522, 6.481, 11.96], [3.375, 7.465, 6.309], [9.518, 6.581, 5.731], [7.562, 1.802, 11.827], [7.717, 8.217, 6.406], [4.334, 5.702, 9.594], [3.365, 7.484, 7.935], [2.111, 4.739, 6.455], [2.554, 8.145, 11.038], [8.258, 4.146, 8.916], [6.875, 0.624, 7.466], [3.033, 4.495, 7.75], [9.944, 7.774, 8.019], [6.968, 9.049, 19.169], [0.373, 3.057, 11.943], [5.924, 9.937, 6.918], [8.842, 2.826, 8.165], [9.656, 9.396, 10.092], [4.935, 7.755, 5.854], [0.576, 4.932, 6.953], [10.242, 9.147, 5.825], [1.433, 8.077, 9.847], [8.316, 10.265, 9.918], [5.802, 2.685, 9.557], [5.98, 1.523, 8.458], [9.748, 6.822, 10.446], [6.071, 10.013, 11.94], [8.987, 4.159, 10.358], [3.546, 9.162, 15.323], [1.67, 0.915, 8.682], [10.326, 1.927, 6.195], [8.086, 10.448, 8.311], [2.102, 4.111, 10.238], [5.764, 8.822, 12.925], [9.013, 8.792, 20.624], [8.028, 6.475, 15.935], [2.108, 4.599, 24.754], [2.363, 10.331, 19.201], [9.113, 6.044, 23.224], [9.409, 1.799, 18.907], [2.242, 8.899, 20.711], [10.861, 7.927, 20.601], [7.431, 3.696, 18.966], [0.698, 4.037, 19.901], [7.356, 2.209, 22.748], [10.693, 2.16, 20.478], [2.101, 2.156, 24.691], [5.76, 3.472, 20.827], [3.856, 3.452, 24.33], [2.147, 6.315, 21.006], [7.358, 3.459, 24.335], [10.82, 6.649, 18.954], [5.611, 9.85, 24.751], [4.01, 2.373, 20.654], [10.854, 7.451, 22.733], [3.801, 7.617, 20.581], [9.05, 0.898, 21.115], [2.122, 1.316, 21.014], [8.867, 10.256, 19.065], [2.105, 5.207, 19.021], [7.361, 10.178, 22.937], [9.114, 9.856, 24.748], [7.452, 2.313, 20.602], [3.861, 4.923, 22.939], [10.858, 9.847, 19.454], [7.37, 7.66, 20.65], [10.857, 10.178, 22.927], [3.711, 4.086, 19.598], [3.856, 2.202, 22.743], [8.363, 9.202, 14.914], [5.611, 0.793, 23.228], [10.861, 8.705, 24.317], [2.108, 0.79, 23.216], [10.849, 2.205, 22.737], [10.66, 2.412, 16.334], [3.446, 6.717, 18.765], [9.229, 6.366, 21.122], [9.109, 2.163, 24.7], [5.611, 6.041, 23.227], [5.551, 5.69, 17.462], [3.862, 8.704, 24.321], [7.371, 7.457, 22.742], [3.864, 7.45, 22.738], [3.863, 10.174, 22.93], [5.605, 4.602, 24.759], [6.262, 8.731, 16.507], [4.309, 9.088, 19.051], [2.11, 7.408, 24.686], [5.594, 0.984, 21.186], [9.808, 6.711, 16.959], [9.211, 4.944, 19.618], [9.12, 7.413, 24.699], [7.36, 4.929, 22.945], [5.585, 8.947, 21.133], [9.108, 0.797, 23.222], [2.11, 6.036, 23.22], [5.8, 4.951, 19.359], [5.604, 2.159, 24.704], [9.062, 3.491, 20.997], [5.616, 7.409, 24.697], [9.11, 4.607, 24.755], [10.859, 4.923, 22.934], [5.506, 6.315, 20.919], [7.366, 8.706, 24.327], [10.856, 3.453, 24.326], [2.112, 9.85, 24.741], [5.7, 6.033, 14.779], [6.588, 5.448, 16.032], [1.023, 9.912, 14.984], [4.262, 8.029, 16.942], [2.129, 4.074, 17.312], [6.945, 0.855, 19.267], [4.191, 0.967, 19.247], [2.298, 9.53, 17.408], [8.146, 0.437, 17.055], [1.533, 1.695, 18.584], [6.99, 0.622, 12.767], [2.652, 1.261, 16.122], [8.368, 2.94, 12.642], [9.052, 8.567, 17.602], [7.502, 6.189, 19.308], [0.668, 6.927, 15.719], [7.857, 9.333, 16.436], [9.527, 4.774, 17.618], [5.636, 10.157, 19.821], [7.026, 3.83, 15.924], [0.971, 8.077, 13.784], [8.574, 2.725, 17.035], [7.163, 7.547, 13.709], [1.664, 2.422, 16.987]]}, "run_times": ["melt and quench of 2 cells with the learned potential PET-MAD, 64 runs (168 atoms): 2,280 to 5,525 s each on 4 vCPUs (AMD EPYC, Intel Xeon).", "r²SCAN relaxation, 128 runs (168 atoms): 89 to 735 s each on 16 vCPUs (AMD EPYC, Intel Xeon).", "HSE06 single point, 4 runs (168 atoms): 454 to 712 s each on 16 vCPUs (AMD EPYC)."]}